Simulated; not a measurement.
{"formula": "VO2", "space_group": "I4/m", "property": "effective masses", "method": {"name": "r²SCAN+U without spin–orbit coupling or phonons, as the bare bands' conductivity masses, averaged over each edge's carriers at 300 K", "program": "The DFT code and BoltzTraP2 26.3.1"}, "notes": ["A carrier's mass is the harmonic mean over directions.", "The distance to the next band is the least at one k-point, among the states within 0.1 eV of the edge.", "A density-of-states mass is that of one band with both spins which would hold as many carriers.", "The moments are held in their order, which a real crystal may have lost at 300 K. Another order, even of nearly the same energy, can halve or double a heavy mass.", "These masses can depend strongly on the U, and with the same U two codes differed by a quarter in one of our tests. Real carriers in such a crystal may hop as small polarons, which are left out.", "Coordinates of k are in the reciprocal axes of the conventional cell.", "The remaining notes are on the crystal's structure and ground state.", "r²SCAN+U can choose the wrong magnetic order, or give one to a crystal that really has none.", "A U can give moments to a compound with one d electron that really has none, as it does the metal SrVO₃, and VO₂, whose ions really pair."], "caution": "Some of these results are doubtful; see the notes after them.", "structure": {"cell": {"a": 9.791, "c": 3.011}, "sites": [["V", "8h", 0.1509, 0.3306, 0], ["O", "8h", 0.1591, 0.7923, 0], ["O", "8h", 0.1665, 0.5294, 0]], "relaxed_in": "r²SCAN+U (U = 1 eV on V)", "starting_structure": "a calculated one from the Alexandria database"}, "values": {"electron_mass_mₑ": 3.8, "electron_masses_by_direction_mₑ": {"in the ab plane": 14, "along c": 1.5}, "electron_density_of_states_mass_mₑ": 4.5, "effective_density_of_conduction_states_at_300_K_per_cm3": 2.4e+20, "conduction_bottom_at": "zone-boundary point k = (1, 0, 0)", "distance_to_the_next_conduction_band_of_its_spin_eV": 0.06, "distance_to_the_conduction_bottom_of_the_other_spin_eV": 0.82, "hole_mass_mₑ": 1.9, "hole_masses_by_direction_mₑ": {"in the ab plane": 2.7, "along c": 1.2}, "hole_density_of_states_mass_mₑ": 1.9, "effective_density_of_valence_states_at_300_K_per_cm3": 6.3e+19, "valence_top_at": "near k = (1, 0, 0.23)", "distance_to_the_next_valence_band_of_its_spin_eV": 0.2, "distance_to_the_valence_top_of_the_other_spin_eV": 1.55}, "ground_state": {"method": "r²SCAN+U", "program": "dft", "energy_above_hull_meV_per_atom": 60, "magnetic_order": "ferromagnetic"}, "notes_on_the_results": {"notes": ["The gap of these bands, 0.80 eV, is well under HSE06's, 2.27, but HSE06 can overstate the gaps of such compounds, so either may be the nearer.", "The remaining notes are on the crystal's structure and ground state.", "The crystal lies 60 meV per atom above another structure of this formula, one from our own calculations in space group P2_1/c.", "Another structure of this formula, a measured one (COD 3000344) in space group P2_1/c, lies 51 meV per atom below the crystal.", "The gap depends on the magnetic order: on the k-points of the final runs in r²SCAN+U, an order with opposed spins at +7.9 meV per V has a gap about 0.4 eV wider than the given order's."], "on_the_method": {"known_error": "We have no test on magnets or on bands as narrow as its electrons', whose masses depend strongly on the functional and the U, and whose real carriers often hop as small polarons."}}, "run_times": {"this_property": ["r²SCAN+U single point with band energies, 5 runs (12 atoms, 320 k-points, spin-polarised): from 10 s (bands at 56 k-points) to 21 s (bands at 280 k-points) on 16 vCPUs (AMD EPYC), summing to 76 s.", "BoltzTraP2, band interpolation and Boltzmann transport (12 atoms, 7 bands, 385 irreducible k-points): 6 s on 4 vCPUs (Intel Xeon).", "Together these used 21 vCPU-minutes."]}}